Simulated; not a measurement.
{"formula": "ScVMn4", "space_group": "R3m", "property": "optical response and colour of a metal", "method": {"name": "r²SCAN", "program": "dft", "known_error": "In our tests on 21 metals, its reflectance near 633 nm missed the measured one by 4 percentage points in the median, but by 19 to 28 in copper, TiN and AuAl₂, and in an earlier test by 38 in VN."}, "notes": ["The spectrum is that of independent particles, without local fields or spin–orbit coupling. The free electrons' damping isn't calculated, but taken as 0.1 eV. The transitions between bands are smeared by 0.1 eV, and their lifetimes, which would smooth peaks and dips, are left out.", "A reflectance is a flat surface's at normal incidence, and the colour is that of its mirror reflection in daylight. They and ε are means over polarisations. The film is free-standing and has that mean ε, and the sunlight is AM1.5G. The sphere is far smaller than the wavelength, and a value for a range is a mean over photon energy.", "These are the figures of the magnetic order that is given, and can change much with that order. The plasma energy and colour can be far off if the moments are false.", "The lowest plasmon is taken as the first energy at which ε₁ rises through zero with an ε₂ under 2, or under 5 if that zero is sharp. The strongest peak of energy loss can lie far higher. Over 8 eV ε₁ often grazes zero, so the plasmon can be many eV wide, and another zero could have counted. Its energy hasn't been tested against measurement.", "The remaining notes are on the crystal's structure and ground state.", "r²SCAN can give a metal moments that are too large, or that the real one lacks, and can choose the wrong order.", "r²SCAN's large moments on Mn made several metals' volumes over 5% too large in our tests."], "caution": "The crystal's structure or ground state is in some doubt; see the notes after the results.", "values": {"unscreened_plasma_energy_of_free_electrons_eV": 3.04, "polarisation_of_plasmon_and_onset": "none, as they are those of the mean ε", "lowest_plasmon_eV": 14.81, "interband_onset_eV": null, "reflectance_percent": {"450 nm": 52, "550 nm": 57, "633 nm": 57, "650 nm": 56}, "permittivity_at_633_nm": {"ε1": 2.9, "ε2": 27}, "interband_ε2": {"0.5 eV": 34, "0.75 eV": 26, "1 eV": 29, "1.25 eV": 31, "1.5 eV": 30, "2 eV": 27, "3 eV": 14, "5 eV": 7.9}, "colour_CIELAB": {"L*": 80, "a*": -1, "b*": 5, "C*": 5}, "sunlight_absorbed_by_an_opaque_piece_percent": 44, "daylight_through_a_10_nm_film_percent": 20, "width_of_hyperbolic_range_eV": 0.0, "absorption_of_a_small_sphere_in_water_um2_per_um3": {"400 to 700 nm": 14, "700 to 1350 nm": 4.1}, "mean_interband_ε2_from_800_to_2500_nm": 29}, "structure": {"cell": {"a": 5.2, "c": 11.874}, "sites": [["Sc", "3a", 0, 0, 0], ["V", "3a", 0, 0, 0.2499], ["Mn", "3a", 0, 0, 0.6288], ["Mn", "9b", 0.1674, 0.8326, 0.4625]], "relaxed_in": "r²SCAN", "starting_structure": "a calculated one from the Alexandria database"}, "ground_state": {"method": "r²SCAN", "program": "dft", "energy_above_hull_meV_per_atom": 119, "magnetic_order": "ferrimagnetic"}, "notes_on_the_results": {"notes": ["The free electrons' plasma energy is 3.04 eV (3.0 across c and 3.1 along c). The mean ε₁ first rises through zero at 0.61 eV, but with an ε₂ of 32 that is too damped to count as a plasmon. The lowest zero that is sharp, or has little loss, is the plasmon at 14.81 eV.", "The mean ε₂ of the transitions between bands is already over 1 at 0.3 eV, the lowest energy that is looked at, so no onset is given. A clear window, in which it stays under 1 just above the plasmon, is looked for only where the plasmon lies under 5 eV.", "The absorption of a small sphere of it in water has no strong, clear peak between 0.5 and 5 eV, but rises to 67 μm² per μm³ by 5 eV. The sphere's plasmon needs ε₁ near −3.5 and a small ε₂.", "From 2.97 eV to 3.58 eV, ε₁ is negative for one polarisation and positive for another, and that is the widest of several such stretches. But to count as hyperbolic it has to be larger in size than ε₂ in both, and no such range is 0.05 eV wide. Within that stretch it comes nearest at 3.37 eV, where ε is −2.5 + 14i across c and 2.5 + 14i along c.", "The remaining notes are on the crystal's structure and ground state.", "The crystal's relaxation began in space group F-43m with 6 atoms in the primitive cell, and didn't keep that symmetry.", "Against the structure on which the magnetic orders were first compared, the lowest one's relaxation strains the crystal by up to 4.8%."]}, "run_times": {"this_property": ["r²SCAN single point with independent-particle optics (6 atoms, 10×10×10 k-mesh, 105 bands, k·p interpolation between the k-points, spin-polarised): 4.6 min on 4 vCPUs (Intel Xeon)."]}}